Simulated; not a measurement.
{"formula": "InBO3", "space_group": "R-3c", "property": "point defect", "of": {"defect": "Er on In's site"}, "method": {"name": "HSE06 supercell at one k-point, with the atoms held where r²SCAN left them after a search in PBEsol, and corrected for its size, with the 4f electrons of Er held in the core, as many as Er³⁺ has", "program": "VASP 6.6.1, with our DFT code for the band gap and the permittivities, and pydefect 0.10.1 for the correction", "known_error": "This sort of defect wasn't checked systematically, but donors' levels deeper than 0.1 eV were 0.3 eV from measured ones on average, and anion vacancies' 0.5 eV; any level at which the 4f shell of Er gains or loses an electron is missing, and so is any charge that needs one."}, "notes": ["Charges from +2 to −2 were calculated, in a supercell of 80 atoms whose images lie 9.7 Å apart. There, at one mean-value k-point, away from Γ, VASP relaxed twelve defect structures with PBEsol, and then, with r²SCAN, the best at each charge that the defect held. A relaxation stops, often at its first step in the second functional, once it is predicted to gain under 4 meV more in the first or 8 meV in the second, and that gain is counted. One that runs out of steps may have up to 50 meV left. The size correction (after Kumagai and Oba) uses a static permittivity of 9.3 to 9.5 by axis.", "An electron that might trap itself beside it wasn't sought.", "The remaining notes are on the crystal's structure and ground state.", "The gap in r²SCAN is typically 20 to 30% too narrow, by our tests."], "caution": "Some of these results are doubtful; see the notes after them.", "values": {"stable_charges": null, "transition_levels": null}, "structure": {"cell": {"a": 4.841, "c": 15.511}, "sites": [["In", "6b", 0, 0, 0], ["B", "6a", 0, 0, 0.25], ["O", "18e", 0.2844, 0, 0.25]], "relaxed_in": "r²SCAN", "starting_structure": "a measured one from the Crystallography Open Database"}, "ground_state": {"method": "r²SCAN", "program": "our DFT code", "energy_above_hull_meV_per_atom": 0, "magnetic_order": "none"}, "notes_on_the_results": {"notes": ["VASP then ran HSE06 on two of the defect's structures and on the perfect cell, with the atoms held. Those are the states that were stable in r²SCAN or might become so, and the hybrid hasn't tested any other charge. The valence-band top is the perfect cell's highest level, moved by r²SCAN's step from its k-point to the true top, and the gap of 4.7 eV is HSE06's by our DFT code.", "Its levels in HSE06 aren't settled, since the study in r²SCAN, with self-interaction taken out, traps a hole on it, and the hybrid binds it less than that study does, and by under 0.6 eV if at all, on a structure from that study.", "Counting from the valence-band top, the study from r²SCAN's energies, in the same gap, has (+1/0) at 0.52 eV. That study's energy at a charge of +1 isn't plain r²SCAN's, whose self-interaction tends to spread a carrier. The trapped hole's energy is taken from its orbital, as calculated in the same structure without that carrier. Not all of that study's levels are settled.", "These further numbers aren't settled. By HSE06's own states, at +1 and 0, (+1/0) lies 0.11 eV inside the valence band, and the charge is 0 throughout the gap. The energy of so spread a hole depends on the cell. At its one k-point, the perfect crystal's highest filled level lies 0.10 eV below the valence-band top, and the hole gains up to 0.16 eV by exchange with itself."]}, "run_times": {"this_property": ["Our DFT code, r²SCAN single point (10 atoms, 108 k-points): 4 s on 4 vCPUs (AMD EPYC 9R45).", "Our DFT code, HSE06 single point (10 atoms, 4×4×4 k-mesh): 5 s on 16 vCPUs (AMD EPYC).", "Our DFT code, r²SCAN single point with band energies (10 atoms, 196 k-points, bands at 4 k-points): 6 s on 4 vCPUs (Intel Xeon 6975P-C).", "Our DFT code, r²SCAN DFPT Γ-point phonons, permittivity and Born charges with their ground state (10 atoms, 108 k-points, further k-points of its own for the field's response): 21 s on 4 vCPUs (Intel Xeon 6975P-C).", "pydefect, finite-size charge corrections, 16 runs: 2 to 4 s each on 4 vCPUs, summing to 43 s.", "Its runs, timed or not, include those on the perfect crystal, and the semilocal search for the defect's structures."]}}